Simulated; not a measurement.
{"step": "SiH3Cl* → SiH2Cl* + H*", "covered_by": "Si*, 12 in the cell, or 8.9 a nm²", "face": "Mo₃Si(110)", "about": "Part of a network of reactions for the thermal atomic layer deposition of Mo3Si on itself. The slab was cut from the crystal at rev-vdW-DF2's lattice (a = 4.891 Å), and is 6.7 Å thick, with its lowest 44% of atoms held and Si outermost. In rev-vdW-DF2 it had the lowest surface energy of 15 endings of 5 low-index faces that aren't polar, each in its smallest cell, at chemical potentials midway between those of the film's equilibria with its two neighbouring solids. In rev-vdW-DF2's tests of this slab with Cl, CO and an adatom, a finer k-mesh than the energies' moved an energy of adsorption by up to 0.008 eV (0.5%), a wider cell (where the site was the same) by 0.005 eV (0.3%), and more held layers by 0.05 eV (3.1%), where the percentages are of those energies' mean size.", "method": "Plane-wave PAW DFT in our DFT code. rev-vdW-DF2 made the structures and vibrations, from starts that learned potentials proposed, and r²SCAN+rVV10, optB88-vdW and RPBE are single points on those structures. optB88-vdW is close kin to rev-vdW-DF2, so their agreement shows little. RPBE has no dispersion, so it binds large fragments too weakly, to the slab and to each other. A star marks what is adsorbed. Energies are electronic, with no zero-point energy unless they say so. PET-MAD ran with D3 dispersion. The slab is Mo48Si24, with its lowest 32 atoms held, in a cell of 1.35 nm² by 25 Å, with a dipole correction. Its k-mesh is 2×2 shifted for structures and 3×3 shifted for energies, which are extrapolated from a Gaussian smearing of 0.2 eV. Each energy had a search for lower electronic states. rev-vdW-DF2's also tested for a magnet, and the other methods have spin only where it found one. In a bond or a structure the slab's atoms are marked (s) and the layer's (l), and z is from the slab's highest atom under the layer alone. Atoms count as bonded within 1.22 times the sum of their covalent radii plus 0.1 Å, and hollows of different stacking aren't told apart. Wavenumbers are with the slab held still, so by the reduced mass the stretch of a bond to one of its atoms is too low, by up to about half where that atom is much the lighter. The layer is held still too, so the stretch of a heavy atom's bond to one of its light atoms can be several times too low. The layer serves as the surface. Its atoms stay near their places in the lowest arrangement found in which all touch the slab, and none of the slab's moves by over about 1.8 Å. Each energy is taken against that layer alone. Whatever the equation names is added to the whole layer. Whether such a layer would form, or last at a process's temperature, isn't tested here. Each reactant and product is at its lowest found, in a cell of its own with the whole layer. But SiH3Cl* was sought by landing the free molecule, so a lower form may lie behind a barrier. A path may pass through such a form, and the values still count from the given one.", "the_layer_alone_in_rev-vdW-DF2": {"copies_by_their_bonds": {"Si to 3 Mo and 2 Si": 6, "Si to 2 Mo and 2 Si": 4, "Si to 3 Mo and 1 Si": 2}, "contacts_of_bonding_length_between_copies": {"Si–Si": 9}}, "search": "The learned potential PET-MAD began 18 scans and 40 guesses with the bonds half made, and refined the lowest. DFT tried 3 of its lowest paths, and a lower one may exist. Moves between sites are taken to be faster than the step.", "known_errors": ["Against 15 barriers of small molecules on Ru, Rh, Ir and NiAl, derived from measurements (three are those of functionals that match molecular beams, one of them RPBE), the mean absolute error was 0.41 eV (46% of the mean size) in rev-vdW-DF2, 0.50 (55%) in r²SCAN+rVV10, 0.35 (39%) in optB88-vdW and 0.16 (18%) in RPBE. On average rev-vdW-DF2 put the 7 from the gas 0.56 eV (77%) too low, the 5 splittings on the surface 0.29 eV (31%) too low and the 3 recombinations 0.28 eV (22%) too high. In rev-vdW-DF2, 29 differences between them of over 0.2 eV (0.87 on average) were 58% off, and 86% had the right sign. So rev-vdW-DF2 missed our pass mark (0.2 eV and 25%, with differences under 50% off and 85% right in sign). RPBE met it. Trends between faces are barely tested. No measured case had a halogen, a precursor or a large ligand, or was on Mo or a silicide.", "That check is of clean faces. Among spectators only two values were checked, water's binding among O on Ru and CO's barrier to burning among O on Rh (with 0.44 of a layer, against the measured 0.5), and the mean absolute error was 0.18 eV (20% of the mean size) in rev-vdW-DF2, 0.33 (37%) in r²SCAN+rVV10, 0.18 (21%) in optB88-vdW and 0.27 (30%) in RPBE. These are too few for a pass.", "A lower arrangement may exist. A fragment that is no step's reactant has seldom had such a start.", "Of 161 random states and tops on covered faces, a search twice as long from another seed found one lower by over 0.1 eV for 29 (18%), by 1.12 eV at most, and only a higher one for 25. It found one for 1 of the 2 that had none.", "In 14 random cases with no spin in the narrower cells, VASP's r²SCAN+rVV10 gave the saddles' heights over their two ends within 0.008 eV of this program's on average (1.0% of their mean size), and 0.04 eV at worst."], "outcome": "The top is a saddle that was converged on DFT's forces, with a negative curvature along its mode. DFT relaxations from its two sides gave the structures before and after it. Those could stop at 0.05 eV/Å, so either may be a shelf and no true minimum.", "top_above_the_reactants_eV": {"covered": {"rev-vdW-DF2": 0.46, "r²SCAN+rVV10": 0.39, "optB88-vdW": 0.55, "RPBE": 0.42, "range": "0.16 eV, 35% of their mean size (0.16 eV without RPBE)"}, "clean": {"rev-vdW-DF2": 0.17, "r²SCAN+rVV10": 0.21, "optB88-vdW": 0.17, "RPBE": 0.16}}, "top_above_the_free_molecule_eV": {"covered": {"rev-vdW-DF2": 0.06, "r²SCAN+rVV10": 0.0, "optB88-vdW": 0.07, "RPBE": 0.6, "range": "0.60 eV, 329% of their mean size (0.07 eV without RPBE)", "signs": "too near zero to tell"}, "clean": {"rev-vdW-DF2": -1.4, "r²SCAN+rVV10": -1.48, "optB88-vdW": -1.26, "RPBE": -0.73}}, "top_above_the_products_eV": {"covered": {"rev-vdW-DF2": 1.38, "r²SCAN+rVV10": 1.48, "optB88-vdW": 1.28, "RPBE": 1.06, "range": "0.42 eV, 32% of their mean size (0.20 eV without RPBE)"}, "clean": {"rev-vdW-DF2": -0.09, "r²SCAN+rVV10": -0.11, "optB88-vdW": -0.1, "RPBE": -0.13}}, "reaction_energy_eV": {"covered": {"rev-vdW-DF2": -0.92, "r²SCAN+rVV10": -1.09, "optB88-vdW": -0.73, "RPBE": -0.64, "range": "0.45 eV, 53% of their mean size (0.36 eV without RPBE)", "signs": "agree"}, "clean": {"rev-vdW-DF2": 0.25, "r²SCAN+rVV10": 0.32, "optB88-vdW": 0.27, "RPBE": 0.29}}, "rise_of_the_top_from_the_clean_face_eV": {"rev-vdW-DF2": 1.46, "r²SCAN+rVV10": 1.48, "optB88-vdW": 1.33, "RPBE": 1.33, "range": "0.15 eV, 11% of their mean size (0.15 eV without RPBE)", "signs": "agree"}, "rates": {"about": "By transition-state theory, at kT/h over the highest in free energy of the top and the two sides, with no tunnelling, diffusion or count of equivalent paths. Where two fragments meet, a constant is per site, and is to be multiplied by both coverages. The adsorbate's atoms vibrate harmonically on a rigid slab, with imaginary modes and those under 50 cm⁻¹ raised to that, which understates the entropy of what is loosely bound. They leave out the layer's own vibrations and the entropy of its arrangements.", "°C": [200, 300, 400], "forward": {"rev-vdW-DF2_zero_point_change_to_the_top_eV": -0.08, "rev-vdW-DF2_prefactor_over_the_top_at_300_°C_per_s": "1.8e+11", "log10_rate_constant_per_s": {"rev-vdW-DF2": [7.2, 7.9, 8.4], "r²SCAN+rVV10": [8.0, 8.5, 8.9], "optB88-vdW": [6.2, 7.1, 7.7], "RPBE": [7.6, 8.2, 8.7], "range": [1.8, 1.4, 1.2], "range_without_RPBE": [1.8, 1.4, 1.2]}}, "backward": {"rev-vdW-DF2_zero_point_change_to_the_top_eV": -0.05, "rev-vdW-DF2_prefactor_over_the_top_at_300_°C_per_s": "2.0e+13", "log10_rate_constant_per_s": {"rev-vdW-DF2": [-0.9, 1.6, 3.4], "r²SCAN+rVV10": [-1.9, 0.8, 2.7], "optB88-vdW": [0.2, 2.5, 4.1], "RPBE": [2.5, 4.4, 5.8], "range": [4.4, 3.6, 3.1], "range_without_RPBE": [2.1, 1.7, 1.4]}}, "from_the_gas": {"about": "Of an ideal gas that is trapped at every collision, and then either leaves or takes this step, on 15 sites a nm².", "collisions_per_site_and_s_at_10_Pa": [9900.0, 9000.0, 8300.0], "log10_chance_per_collision": {"rev-vdW-DF2": [-3.9, -3.7, -3.6], "r²SCAN+rVV10": [-3.3, -3.2, -3.2], "optB88-vdW": [-4.0, -3.9, -3.7], "RPBE": [-9.7, -8.5, -7.7], "range": [6.4, 5.3, 4.5], "range_without_RPBE": [0.7, 0.7, 0.5]}}}, "in_rev-vdW-DF2": {"apart": {"SiH3Cl*": "no bond to the slab", "H*": "H to 1 Si", "SiH2Cl*": "Si to 2 Mo and 2 Si; H to 1 Mo"}, "along_the_path": {"before": {"eV_against_the_top_on_the_structures_mesh": -0.37, "parting_Si1–H2_Å": 1.49, "bonded": "no bond to the slab"}, "top": {"eV_against_the_top_on_the_structures_mesh": 0.0, "parting_Si1–H2_Å": 1.74, "bonded": "Si to 1 Si; H to 1 Si"}, "after": {"eV_against_the_top_on_the_structures_mesh": -0.68, "parting_Si1–H2_Å": 3.42, "bonded": "Si to 1 Si; H to 1 Si"}}, "at_the_top": {"bonds_to_the_slab_Å": {"Si1–Si(l)": [2.55], "H2–Si(l)": [1.74]}, "own_bonds_Å": {"Si1–H2": 1.74, "Si1–H3": 1.49, "Si1–H4": 1.5, "Si1–Cl5": 2.13}, "bader_charge_e": -0.29, "bader_charges_e": {"Si1": 2.21, "H2": -0.51, "H3": -0.63, "H4": -0.63, "Cl5": -0.73}, "work_function_eV": {"the_layer_alone": 4.97, "with_it": 5.19}, "wavenumbers_cm-1": "130i 42 57 100 233 286 424 544 700 756 811 869 1072 2083 2168", "structure_Å": "Si1 0.00 0.00 3.51; H2 0.43 -1.29 2.43; H3 1.09 -0.07 4.52; H4 -0.77 1.28 3.63; Cl5 -1.53 -1.32 4.18; Si(l) 1.19 0.89 1.44; Si(l) 0.43 -2.19 0.94"}}, "notes": ["SiH3Cl* is bound differently on the clean face (Si to 2 Mo and 2 Si; H to 1 Mo (×2)), so the two faces' values are of unlike states.", "SiH3Cl* is taken as it lands from the gas, with no full bond from its Si to the slab. A form with one may be much lower, and may be the one in which it lands on another face.", "Where a top lies below the reactants or the products, the barrier is only the rise to the higher of those.", "In RPBE the reactant lies above the free molecule at this structure, so barriers and rates from that state mean little there."], "run_times": ["a search for a fragment's layers with the learned potential PET-MAD (104 atoms): 2,033 s on 16 vCPUs (AMD EPYC).", "anneals by molecular dynamics, and relaxations with a learned potential, and not DFT (84 atoms): 94 s on one shared H100.", "relaxations with a learned potential, and not DFT (84 atoms): 1 s on one shared H100.", "rev-vdW-DF2 relaxation of a slab in our DFT code, 4 runs (84 atoms): 54 to 101 s each on 16 vCPUs (AMD EPYC).", "rev-vdW-DF2 single point on a slab in our DFT code, with a search for lower electronic states, 4 runs (84 to 89 atoms): 22 to 727 s each on 16 vCPUs (AMD EPYC, Intel Xeon).", "a search for a fragment's poses with the learned potential PET-MAD (89 atoms): 270 s on 16 vCPUs (Intel Xeon).", "a search for a step's saddles with the learned potential PET-MAD (89 atoms): 1,067 s on 16 vCPUs (Intel Xeon).", "rev-vdW-DF2 search for a saddle and its ends in our DFT code, with the learned potential PET-MAD choosing the steps (89 atoms): 1,159 s on 16 vCPUs (Intel Xeon).", "r²SCAN+rVV10 single point on a slab in our DFT code, with a search for lower electronic states, 2 runs (84 to 89 atoms): 233 to 249 s each on 16 vCPUs (Intel Xeon).", "optB88-vdW single point on a slab in our DFT code, with a search for lower electronic states, 2 runs (84 to 89 atoms): 69 to 70 s each on 16 vCPUs (Intel Xeon).", "RPBE single point on a slab in our DFT code, with a search for lower electronic states, 2 runs (84 to 89 atoms): 61 to 180 s each on 16 vCPUs (Intel Xeon).", "rev-vdW-DF2 force constants of an adsorbate by finite differences in our DFT code (89 atoms): 441 s on 16 vCPUs (AMD EPYC)."]}